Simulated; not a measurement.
{"formula": "TaCoRh2", "space_group": "P4/mmm", "property": "magnetic ground state among collinear orders", "method": {"name": "r²SCAN", "program": "dft", "known_error": "On metals of V to Ni other than oxides and halides in our tests, it told rightly whether a magnet has a net moment or is an antiferromagnet in 82 of 96, made strong magnets' net moments 14% too large on average, and gave moments to 13 of 22 that have no magnetic order. Its competing phases and elements may have used any of our builds. Put on one zero, their energies agreed within 0.13 meV per atom in nine of ten, but about one magnetic run in fifty ended in another state."}, "notes": ["The moments are spins alone, and a site's is that within a sphere whose radius is about 0.4 of its atom's shortest bond.", "The values with spin–orbit coupling rest on a further run, with no atom moved and the spins started along c. All the others leave it out.", "Moments that are too large can reverse the polarisation's sign, as they do in iron.", "r²SCAN puts the magnetic metals Cr, Fe and Co too low in energy beside many of their compounds, so one that has been made can seem unstable, most of all where that element is among its competing phases.", "In our tests r²SCAN made most magnetic metals' net moments too large, a few by over half. A weak moment can be several times too large, and even a large one may not be real."], "caution": "Some of these results are doubtful; see the notes after them.", "values": {"magnetic_order": "ferromagnetic", "kind_of_order_is_decided_in_this_method": true, "net_moment_μB_per_formula_unit": 1.6, "magnetisation_T": 0.34, "site_moments_μB": {"Ta": -0.21, "Co": 1.7, "Rh": 0.18}, "spin_polarisation_at_fermi_level_percent": -63, "with_spin_orbit": {"sizes_of_spin_moments_μB": {"Ta": 0.2, "Co": 1.7, "Rh": 0.18}, "net_spin_moment_μB_per_formula_unit": 1.6}, "without_it_on_the_same_k_points": {"sizes_of_spin_moments_μB": {"Ta": 0.21, "Co": 1.7, "Rh": 0.18}, "net_spin_moment_μB_per_formula_unit": 1.59}, "list_of_orders": [{"order": "parallel spins", "energy_meV_per_magnetic_atom": 0}, {"order": "spins opposed in none of the Co–Co pairs at 3.71 Å, all at 3.87 Å and none at 5.47 Å", "energy_meV_per_magnetic_atom": 6.1}, {"order": "spins opposed in none of the Co–Co pairs at 3.71 Å, half at 3.87 Å and half at 5.47 Å", "energy_meV_per_magnetic_atom": 13.5}, {"order": "spins opposed in none of the Co–Co pairs at 3.71 Å, half at 3.87 Å and all at 5.47 Å", "energy_meV_per_magnetic_atom": 15.6}, {"order": "spins opposed in all of the Co–Co pairs at 3.71 Å, half at 3.87 Å and all at 5.47 Å", "energy_meV_per_magnetic_atom": 38}]}, "structure": {"cell": {"a": 3.866, "c": 3.713}, "sites": [["Ta", "1a", 0, 0, 0], ["Co", "1c", 0.5, 0.5, 0], ["Rh", "2e", 0, 0.5, 0.5]], "relaxed_in": "r²SCAN", "starting_structure": "a calculated one from the Alexandria database"}, "ground_state": {"method": "r²SCAN", "program": "dft", "energy_above_hull_meV_per_atom": 12}, "notes_on_the_results": {"notes": ["By their coarse meshes of k-points, the list's energies can be several meV off.", "The polarisation is averaged over about 0.1 eV, and is negative since it favours the minority spin.", "This is the lowest state found from eight collinear starts. The list's distances and energies, per Co, are from rougher runs with fewer k-points, on the structure relaxed from parallel spins. With the two compared states relaxed and with the full k-points, the best other state lies 5.9 meV per Co higher. The list leaves out further states, from +51 up."]}}